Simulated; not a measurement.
{"formula": "ThC2", "space_group": "C2/c", "property": "relaxed structure and ground state", "method": {"name": "r²SCAN-L", "program": "VASP 6.6.1", "in_general": "The crystal is relaxed with density functional theory in VASP, a plane-wave PAW code, using r²SCAN-L, a meta-GGA functional that takes the density's Laplacian in place of the orbitals' kinetic energy, with spin. DFT starts from a learned potential's guess (PET-MAD or PET-OMat) where that lies near the starting structure, and from the starting structure too where the guess goes far. A few collinear magnetic orders are tried wherever a moment survives, and the relaxation keeps the starting symmetry unless such an order lowers it. All this is at 0 K, for perfectly ordered crystals, without zero-point energy, spin–orbit coupling, a Hubbard U or long-range dispersion forces. VASP gives the energies, forces and stresses, and our own optimiser moves the atoms and the cell, with the stress corrected for the finite cutoff. With moments it converges badly in VASP at these settings. In our tests on 16 small magnets a tenth of its runs failed, and only four crystals had a result after four or more hours on 16 CPUs. Four elements that it doesn't take here converged in it to energies that seem too low by over 0.1 eV per atom, and a compound could do the same.", "caveats": ["In our tests this functional took one or more elements, which it isn't run on, to energies that seem too low by over 0.1 eV per atom. A compound could do the same."]}, "notes": ["Thorium has no stable isotope, so this crystal is radioactive."], "values": {"volume_Å3_per_atom": 15.64, "density_g_per_cm3": 9.06, "formation_energy_eV_per_atom": -0.413, "band_gap_eV": 0.0, "magnetic_order": "none"}, "structure": {"cell": {"a": 6.737, "b": 4.249, "c": 6.742, "beta": 103.49}, "sites": [["Th", "4e", 0, 0.2091, 0.25], ["C", "8f", 0.1989, 0.3676, 0.9469]], "relaxed_in": "r²SCAN-L", "starting_structure": "a calculated one from the Materials Project", "before_relaxation": {"space_group": "C2/c", "cell": {"a": 6.728, "b": 4.269, "c": 6.728, "beta": 103.74}, "sites": [["Th", "4e", 0, 0.2111, 0.25], ["C", "8f", 0.1994, 0.3677, 0.9469]]}}, "notes_on_the_results": {"notes": ["Relaxed ThC₂: space group C2/c, 6 atoms in the primitive cell, 15.64 Å³ per atom, 9.06 g/cm³", "Neighbours: Th has 10 C at 2.44 to 2.96 Å and 6 Th (2 at 3.81 and 4 at 3.98 Å). C has 1 C at 1.32 Å and 5 Th at 2.44 to 2.96 Å.", "Formation energy: −0.413 eV per atom, from fcc Th (space group Fm-3m) and graphite (space group P6_3/mmc).", "Magnetism: no moments. No lower state came from starting with parallel spins.", "Band gap (r²SCAN-L): none, so it is a metal. The density of states at the Fermi level, averaged over about 0.1 eV, is 0.37 per eV per atom."]}, "run_times": {"this_calculation": ["VASP, r²SCAN-L single point, 3 runs (6 atoms, light settings): from 73 s (256 k-points) to 3.3 min (256 k-points, spin-polarised) on 4 vCPUs (AMD EPYC), summing to 6.9 min.", "VASP, r²SCAN-L single point (6 atoms, 500 k-points): 4.6 min on 16 vCPUs (AMD EPYC).", "The learned potential PET-OMat, finite-difference Hessian to precondition DFT's relaxation, 2 runs (6 atoms): 7 to 9 s each on 4 vCPUs.", "VASP, r²SCAN-L relaxation, 2 runs (6 atoms): 8.0 min (500 k-points, 4 steps) and 12 min (240 k-points, 5 steps) on 16 vCPUs (AMD EPYC).", "VASP, r²SCAN-L single point with band energies (6 atoms, 500 k-points, bands at 356 k-points): 4.3 min on 16 vCPUs (Intel Xeon).", "Together these used 8.2 vCPU-hours."]}}